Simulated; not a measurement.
{"material": "amorphous Hf₇₇Al₂₃ oxide", "nominal_atomic_percent": {"Al": 7.97, "Hf": 26.69, "O": 65.34}, "how_its_cells_were_made": "The learned potential PET-MAD-S 1.6 cooled 6 melts of about 100 atoms (starting temperature 4200 to 4500 K) at 91 to 98 K/ps, with its pressure corrected to DFT's, to 45% of their starting temperature, and then to 300 K in a few ps. VASP, in r²SCAN+rVV10 without spin, then relaxed each glass's atoms and volume at 0 K. Springs kept the hot anions from pairing. So fast a quench leaves more disorder than a real glass has, and the composition may really crystallise or unmix.", "cell": "Number 3 of 6. One cell's values scatter about the glass's.", "atoms_in_the_cell": {"Al": 8, "Hf": 27, "O": 66}, "structure": {"method": "A learned potential's quench, last relaxed in r²SCAN+rVV10 by our DFT code.", "cubic_cell_side_angstrom": 10.598, "positions_angstrom": {"Al": [[0.37, 4.11, 9.39], [3.61, 7.2, 0.91], [7.42, 1.12, 7.0], [4.3, 0.53, 7.66], [5.01, 1.59, 3.85], [5.62, 3.37, 6.61], [10.15, 0.85, 8.73], [3.09, 4.3, 7.54]], "Hf": [[4.05, 7.49, 6.9], [5.38, 4.53, 9.97], [1.98, 0.19, 2.77], [9.3, 3.67, 6.21], [6.88, 8.99, 4.94], [1.99, 2.92, 4.6], [5.71, 9.82, 2.15], [1.35, 10.11, 6.67], [2.93, 4.54, 1.62], [9.79, 1.04, 4.27], [6.8, 3.54, 2.84], [2.05, 1.97, 9.9], [8.91, 8.77, 7.61], [4.88, 1.52, 0.39], [8.03, 0.22, 10.58], [9.47, 6.8, 5.13], [10.06, 3.11, 1.65], [7.24, 5.86, 7.33], [10.36, 6.21, 0.83], [0.79, 6.79, 7.64], [6.79, 6.71, 2.18], [8.19, 3.32, 9.45], [9.41, 8.8, 2.54], [2.08, 7.03, 3.51], [5.73, 8.61, 9.47], [4.48, 5.13, 4.39], [1.19, 9.35, 10.25]], "O": [[1.87, 3.5, 8.5], [5.95, 1.78, 2.23], [0.26, 8.48, 8.68], [1.72, 0.52, 0.72], [5.2, 8.38, 5.7], [5.43, 7.83, 0.77], [6.41, 5.38, 3.65], [3.85, 1.16, 9.27], [2.46, 8.88, 3.01], [8.74, 9.94, 4.28], [5.83, 8.21, 3.2], [8.09, 7.54, 3.7], [7.33, 3.61, 7.29], [0.28, 2.62, 5.51], [10.41, 8.21, 6.2], [10.08, 4.93, 2.37], [0.65, 5.88, 9.51], [5.81, 0.03, 4.05], [5.67, 1.54, 7.06], [7.15, 5.11, 9.27], [5.95, 10.43, 10.59], [3.69, 3.1, 0.3], [6.26, 2.69, 10.07], [8.26, 5.19, 5.52], [7.41, 10.0, 6.71], [8.69, 2.69, 3.22], [0.08, 7.41, 3.58], [4.46, 3.79, 2.79], [0.84, 2.22, 2.97], [1.01, 0.15, 4.76], [8.46, 1.83, 5.76], [2.95, 0.66, 6.59], [5.8, 2.96, 4.75], [9.84, 10.36, 10.11], [1.79, 6.36, 1.52], [3.88, 5.64, 0.1], [8.25, 1.33, 8.63], [3.25, 1.5, 3.88], [4.6, 9.43, 8.09], [3.95, 6.37, 2.56], [7.65, 9.03, 9.27], [0.23, 5.52, 6.04], [2.96, 8.41, 10.43], [7.76, 7.63, 6.22], [3.28, 6.64, 5.09], [5.62, 6.96, 8.31], [5.52, 5.29, 6.19], [8.55, 7.09, 1.27], [4.68, 3.9, 8.18], [9.7, 3.92, 8.09], [6.58, 4.77, 1.23], [2.72, 5.98, 7.66], [9.99, 0.02, 7.19], [0.15, 8.3, 0.99], [10.57, 2.29, 9.67], [1.31, 3.65, 0.61], [9.5, 4.41, 10.59], [8.46, 2.1, 0.64], [3.42, 3.73, 5.87], [1.36, 0.35, 8.71], [7.75, 9.79, 1.7], [2.24, 8.36, 6.97], [10.43, 10.56, 2.51], [2.21, 4.67, 3.62], [9.09, 6.68, 7.92], [4.0, 0.19, 1.77]]}}, "density": {"method": "The volume that VASP's r²SCAN+rVV10 gave after the learned potential's quench.", "known_error": "It was 4% from the measured density (root mean square) in 45 oxide glasses and dense films.", "g_per_cm3": 8.5}, "thermal_conductivity": {"method": "Calculated by the harmonic theory of Allen and Feldman, in r²SCAN+rVV10 without spin, by our plane-wave PAW DFT code. That relaxed the cell's atoms again at its volume, to 0.003 eV/Å, and found its force constants by perturbation theory, at 500 eV and Γ. They were interpolated to 4×4×4 wavevectors, with the long-ranged forces of the Born charges. A mode's diffusivity sums its couplings to the others by the heat flux, and we gave that sum's delta function a Gaussian's standard deviation of 1.2 meV, which is four spacings of the lower half of the modes. The modes have Bose–Einstein statistics, and the structure is frozen at every temperature. Anharmonicity, the long free paths of sound waves, any electrons' heat and a film's interfaces are left out.", "known_error": "It usually reads low, and it failed its check on films. For about 55 bulk oxide glasses at room temperature, it gave a median 0.8 of the measured value, and 0.65 to 1.1 for eight in ten. About a quarter of those were measured as diffusivities, which we multiplied by our own heat capacities. For 19 oxide and nitride films the median was 0.8 too, but that range was 0.5 to 1.6, and it predicted the changes between one laboratory's films no better than assuming none. In–Zn and In–Ga–Zn oxides read 0.45 to 0.75, and no oxide of Hf or Zr could be checked. Other temperatures are nearly unchecked, and the cold values can be much lower still, as Si₃N₄'s was at 100 K.", "at_300_k_w_per_m_k": 0.839, "along_x_y_and_z_at_300_k_w_per_m_k": [0.877, 0.847, 0.794], "by_temperature_w_per_m_k": {"100 K": 0.382, "150 K": 0.544, "200 K": 0.673, "250 K": 0.769, "300 K": 0.839, "400 K": 0.929, "500 K": 0.98, "600 K": 1.01}}, "dielectric_response": {"method": "Perturbation theory in r²SCAN+rVV10 by our DFT code, on a shifted 2×2×2 mesh, with the ions' part from the harmonic modes at Γ. One soft mode can dominate that part in a cell.", "known_error": "These weren't themselves checked against measurements. In 356 oxide cells both constants were a median 2% above those of a method in VASP, whose static constant erred by about 25% against measured oxides. That one was 1.6 to 1.8 times too high for five of nine films with much La or Zr, and only 0.4 to 0.6 of the four highest measured constants, those of Nb₂O₅, SrTa₂O₆, LaLuO₃ and a bismuth borate.", "electronic_dielectric_constant": 4.14, "static_dielectric_constant": 17.2, "mean_born_charges_e": {"Al": 3.04, "Hf": 4.92, "O": -2.38}}, "run_times": ["r²SCAN+rVV10 relaxation, perturbation theory with a field and Allen–Feldman sums in our DFT code (101 atoms): 754 s on 16 vCPUs (AMD EPYC)."]}